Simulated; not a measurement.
{"formula": "Ti6Al2O", "space_group": "Fm-3m", "property": "optical response and colour of a metal", "method": {"name": "r²SCAN", "program": "dft", "known_error": "In our tests on 21 metals, its reflectance near 633 nm missed the measured one by 4 percentage points in the median, but by 19 to 28 in copper, TiN and AuAl₂, and in an earlier test by 38 in VN."}, "notes": ["The spectrum is that of independent particles, without local fields or spin–orbit coupling. The free electrons' damping isn't calculated, but taken as 0.1 eV. The transitions between bands are smeared by 0.1 eV, and their lifetimes, which would smooth peaks and dips, are left out.", "A reflectance is a flat surface's at normal incidence, and the colour is that of its mirror reflection in daylight. They and ε are means over polarisations. The film is free-standing and has that mean ε, and the sunlight is AM1.5G. The sphere is far smaller than the wavelength, and a value for a range is a mean over photon energy. The dip is the lowest clear local minimum from 390 to 750 nm, and its place is only rough."], "caution": "Some of these results are doubtful; see the notes after them.", "structure": {"cell": {"a": 8.142}, "sites": [["Ti", "24e", 0.2594, 0, 0], ["Al", "8c", 0.25, 0.25, 0.25], ["O", "4a", 0, 0, 0]], "relaxed_in": "r²SCAN", "starting_structure": "a calculated one from the Alexandria database"}, "values": {"unscreened_plasma_energy_of_free_electrons_eV": null, "lowest_plasmon_eV": null, "interband_onset_eV": null, "reflectance_percent": {"450 nm": 57, "550 nm": 50, "633 nm": 47, "650 nm": 49}, "permittivity_at_633_nm": {"ε1": 3.5, "ε2": 16}, "dip_in_reflectance": {"wavelength_nm": 610, "reflectance_percent": 46}, "interband_ε2": {"0.5 eV": 89, "0.75 eV": 66, "1 eV": 55, "1.25 eV": 26, "1.5 eV": 25, "2 eV": 16, "3 eV": 12, "5 eV": 11}, "colour_CIELAB": {"L*": 76, "a*": -1, "b*": -7, "C*": 7}, "sunlight_absorbed_by_an_opaque_piece_percent": 43, "daylight_through_a_10_nm_film_percent": 22, "absorption_of_a_small_sphere_in_water_um2_per_um3": {"400 to 700 nm": 14, "700 to 1350 nm": 5.3}, "mean_interband_ε2_from_800_to_2500_nm": 50}, "ground_state": {"method": "r²SCAN", "program": "dft", "energy_above_hull_meV_per_atom": 17, "magnetic_order": "none"}, "notes_on_the_results": {"notes": ["In this method it is a semimetal, whose few free carriers depend on how the Fermi level is smeared. Their plasma energy comes out about 0.5 eV, which is too rough to count as a value, and the plasmon gets none either.", "Up to 8 eV, the mean ε₂ of the transitions between bands has local peaks of 94 at 0.4 eV, 23 at 2.5 eV, 14 at 3.9 eV and 12 at 5.1 eV. It is already over 1 at 0.3 eV, the lowest energy that is looked at, so no onset is given.", "Between 0.5 and 5 eV, a small sphere of it in water absorbs with its most prominent peak at 4.24 eV, where its cross-section for each volume is 50 μm² per μm³ and ε is −1.1 + 8.4i. The sphere's plasmon needs ε₁ near −3.5 and a small ε₂.", "The remaining notes are on the crystal's structure and ground state.", "The crystal lies 17 meV per atom above another structure of this formula, one built by analogy with a form of Ti₆In₂O, in space group P-3m1.", "The ground state's bands, in r²SCAN, touch or overlap only slightly, and that functional can close a real gap."]}, "run_times": {"this_property": ["r²SCAN single point with independent-particle optics (9 atoms, 432 k-points, 72 empty bands): 2.5 min on 4 vCPUs (AMD EPYC)."]}}